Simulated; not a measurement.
{"formula": "Rb3HS", "space_group": "P-1", "property": "spin–orbit splittings at the band edges", "method": {"name": "r²SCAN with spin–orbit coupling", "program": "dft", "known_error": "In our tests on 11 semiconductors with no atom heavier than tellurium, r²SCAN's split-off energies were typically 5% under the measured ones (in Carrier and Wei, arXiv:cond-mat/0403409), while its gaps are usually too narrow, and its spin splittings have had only one test against measurement (Sakano et al., arXiv:1205.3005)."}, "notes": ["The bands, and so the gap, were made self-consistent with spin–orbit coupling, with no atom moved.", "The crystal has an inversion, which with time reversal keeps every level twofold, so no band's spins are split.", "Coordinates of k are in the reciprocal axes of the conventional cell.", "The remaining notes are on the crystal's structure and ground state.", "The gap in r²SCAN+rVV10 is typically 20 to 30% too narrow, by our tests."], "values": {"r²SCAN_gap_without_the_coupling_eV": 3.14, "r²SCAN_gap_with_the_coupling_eV": 3.14, "valence_top_at": "zone-boundary point k = (0.5, 0, −0.5)", "conduction_bottom_at": "near k = (0.02, −0.06, 0.25)", "valence_spin_splitting_meV": 0, "valence_spin_splitting_coefficient_α_eV_Å": 0, "conduction_spin_splitting_meV": 0, "conduction_spin_splitting_coefficient_α_eV_Å": 0}, "structure": {"cell": {"a": 5.546, "b": 7.706, "c": 8.665, "alpha": 104.09, "beta": 106.63, "gamma": 98.62}, "sites": [["Rb", "2i", 0.0792, 0.2449, 0.4651], ["Rb", "2i", 0.317, 0.5401, 0.1931], ["Rb", "2i", 0.3613, 0.0204, 0.1547], ["H", "2i", 0.3935, 0.6565, 0.5809], ["S", "2i", 0.1692, 0.1959, 0.8356]], "relaxed_in": "r²SCAN+rVV10", "starting_structure": "a calculated one from the Alexandria database"}, "ground_state": {"method": "r²SCAN+rVV10", "program": "dft", "energy_above_hull_meV_per_atom": 60, "magnetic_order": "none"}, "notes_on_the_results": {"notes": ["Without the coupling, neither edge is a threefold level that lies clear of the other bands, so no split-off energy is given."]}, "run_times": {"this_property": ["r²SCAN single point (10 atoms, 36 k-points): 8 s on 4 vCPUs (Intel Xeon).", "r²SCAN single point (10 atoms, 140 k-points): 8 s on 16 vCPUs (Intel Xeon).", "r²SCAN single point with band energies (10 atoms, 36 k-points, bands at 117 k-points): 9 s on 16 vCPUs (Intel Xeon).", "r²SCAN single point with band energies, 2 runs (10 atoms, 36 k-points): 13 s (bands at 15 k-points) and 16 s (bands at 38 k-points) on 4 vCPUs (Intel Xeon).", "r²SCAN+SOC single point with band energies (10 atoms, 36 k-points, with a search for the band edges over many further k-points): 18 s on 16 vCPUs (Intel Xeon).", "Together these used 12 vCPU-minutes."]}}